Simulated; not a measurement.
{"formula": "EuMgF4", "space_group": "Cmcm", "property": "band gap", "method": {"name": "HSE06, without phonons or spin–orbit coupling", "program": "our DFT code", "known_error": "In our tests on three rock-salt chalcogenides of divalent europium, HSE06's gap was 1 to 1.5 eV narrower than the measured one, and we have no test on its other compounds."}, "notes": ["With divalent europium this gap depends on the code: VASP's is usually about 0.3 eV narrower than our DFT code's.", "HSE06 with spin–orbit coupling isn't set up here for magnets.", "Coordinates of k are in the reciprocal axes of the conventional cell.", "The remaining notes are on the crystal's structure and ground state.", "A real form can lie above another if it is made at high pressure or temperature. DFT can also misrank two forms, as r²SCAN puts rutile above anatase, and hcp Co above bcc.", "r²SCAN can make the volume of a compound of divalent Eu 5% too small.", "r²SCAN puts europium's filled 4f states too high, so the real gap may be much wider than r²SCAN's.", "r²SCAN can choose the wrong magnetic order, or give one to a crystal that really has none."], "caution": "The crystal's structure or ground state is in some doubt; see the notes after the results.", "values": {"band_gap_eV": 3.16, "gap_type": "direct", "valence_top_at": "Γ", "conduction_bottom_at": "Γ", "least_direct_gap_eV": 3.16, "band_gap_with_spin_orbit_eV": null}, "structure": {"cell": {"a": 4.04, "b": 14.453, "c": 5.515}, "sites": [["Eu", "4c", 0, 0.3396, 0.25], ["Mg", "4c", 0, 0.0911, 0.25], ["F", "4a", 0, 0, 0], ["F", "4c", 0, 0.5991, 0.25], ["F", "8f", 0, 0.1886, 0.0022]], "relaxed_in": "r²SCAN", "starting_structure": "a calculated one from the Materials Project"}, "ground_state": {"method": "r²SCAN", "program": "our DFT code", "energy_above_hull_meV_per_atom": 54, "band_gap_eV": 0.78, "magnetic_order": "ferromagnetic", "kind_of_order_is_decided_in_this_method": false}, "notes_on_the_results": {"notes": ["Both edges belong to the majority spin.", "The valence bands are as high at the zone-boundary point k = (0, 1, 0), to within 0.01 eV.", "The remaining notes are on the crystal's structure and ground state.", "Another structure of this formula, one built by analogy in space group Cmc2_1, lies 35 meV per atom below the crystal.", "The magnetic order is undecided, since the lowest states are too close to rank with confidence.", "The gap depends on the order: in r²SCAN and on the same k-points, another state, with opposed spins and no net moment, has a gap that is 0.21 eV wider."]}, "run_times": {"this_property": ["Our DFT code, HSE06 single point (12 atoms, 48 k-points, spin-polarised): 20 s on 16 vCPUs (AMD EPYC)."]}}